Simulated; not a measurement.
{"formula": "LaNiRhGaP", "space_group": "P4/nmm", "property": "Bader charges", "method": {"name": "r²SCAN, with Bader's analysis of the density", "program": "our DFT code", "known_error": "In our tests on over 100 crystals, our DFT code's and VASP's mean charges of an element differed by 0.01 e in the median, and by about 0.3 e at most, in perchlorates, where our DFT code's match a calculation with all the electrons."}, "notes": ["A Bader charge is not an oxidation state: in a salt it's usually smaller, and in an alloy it also counts how the atoms share the space.", "Our own script averages the atoms' charges, and gives any maximum of the density on a bond between two like atoms of a non-metal or metalloid to those atoms.", "Electrons between the atoms, as in an electride, count as an atom's unless the density has a maximum there."], "values": {"mean_charges_e": {"La": 1.54, "Ni": -0.59, "Rh": -0.27, "Ga": -0.11, "P": -0.57}, "mean_basin_volumes_Å3": {"La": 19.6, "Ni": 15.0, "Rh": 16.6, "Ga": 16.1, "P": 16.2}}, "structure": {"origin_choice": 2, "cell": {"a": 4.086, "c": 10.003}, "sites": [["La", "2c", 0.25, 0.25, 0.2519], ["Ni", "2c", 0.25, 0.25, 0.6417], ["Rh", "2a", 0.75, 0.25, 0], ["Ga", "2b", 0.75, 0.25, 0.5], ["P", "2c", 0.25, 0.25, 0.8632]], "relaxed_in": "r²SCAN", "starting_structure": "a calculated one from the Open Quantum Materials Database"}, "ground_state": {"method": "r²SCAN", "program": "our DFT code", "energy_above_hull_meV_per_atom": 69, "magnetic_order": "none"}, "run_times": {"this_property": ["Our DFT code, r²SCAN single point with Bader charges (10 atoms, 576 k-points): 32 s on 4 vCPUs (AMD EPYC)."]}}